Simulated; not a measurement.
{"formula": "La2Pd3PtGa4", "space_group": "P-4m2", "property": "optical response and colour of a metal", "method": {"name": "r²SCAN", "program": "our DFT code", "known_error": "In our tests on 21 metals, its reflectance near 633 nm missed the measured one by 4 percentage points in the median, but by 19 to 28 in copper, TiN and AuAl₂, and in an earlier test by 38 in VN."}, "notes": ["The spectrum is that of independent particles, without local fields or spin–orbit coupling. The free electrons' damping isn't calculated, but taken as 0.1 eV. The transitions between bands are smeared by 0.1 eV, and their lifetimes, which would smooth peaks and dips, are left out.", "A reflectance is a flat surface's at normal incidence, and the colour is that of its mirror reflection in daylight. They and ε are means over polarisations. The film is free-standing and has that mean ε, and the sunlight is AM1.5G. The sphere is far smaller than the wavelength, and a value for a range is a mean over photon energy.", "r²SCAN misplaces the f levels of La, so the transitions from or to them are unreliable.", "The lowest plasmon is taken as the first energy at which ε₁ rises through zero with an ε₂ under 2, or under 5 if that zero is sharp. The strongest peak of energy loss can lie far higher. Over 8 eV ε₁ often grazes zero, so the plasmon can be many eV wide, and another zero could have counted. Its energy hasn't been tested against measurement."], "values": {"unscreened_plasma_energy_of_free_electrons_eV": 4.35, "least_unscreened_plasma_energy_over_polarisations_eV": 2.93, "polarisation_of_plasmon_and_onset": "across c", "lowest_plasmon_eV": 12.57, "interband_onset_eV": null, "reflectance_percent": {"450 nm": 45, "550 nm": 58, "633 nm": 61, "650 nm": 62}, "permittivity_at_633_nm": {"ε1": -6.7, "ε2": 14}, "interband_ε2": {"0.5 eV": 98, "0.75 eV": 56, "1 eV": 35, "1.25 eV": 23, "1.5 eV": 17, "2 eV": 14, "3 eV": 6.6, "5 eV": 6.7}, "plasmonic_quality_−ε1/ε2_at_633_nm": 0.49, "colour_CIELAB": {"L*": 81, "a*": -1, "b*": 13, "C*": 13}, "sunlight_absorbed_by_an_opaque_piece_percent": 35, "daylight_through_a_10_nm_film_percent": 35, "width_of_hyperbolic_range_eV": 0.0, "absorption_of_a_small_sphere_in_water_um2_per_um3": {"400 to 700 nm": 28, "700 to 1350 nm": 5.2}, "mean_interband_ε2_from_800_to_2500_nm": 41}, "structure": {"cell": {"a": 4.4, "c": 10.109}, "sites": [["La", "2g", 0, 0.5, 0.2502], ["Pd", "1a", 0, 0, 0], ["Pd", "2g", 0, 0.5, 0.6284], ["Pt", "1b", 0.5, 0.5, 0], ["Ga", "1c", 0.5, 0.5, 0.5], ["Ga", "1d", 0, 0, 0.5], ["Ga", "2g", 0, 0.5, 0.8754]], "relaxed_in": "r²SCAN", "starting_structure": "a calculated one from the Alexandria database"}, "ground_state": {"method": "r²SCAN", "program": "our DFT code", "energy_above_hull_meV_per_atom": 20, "magnetic_order": "none"}, "repeats": [{"of": "a metal's optical spectrum", "report": ["Where the record gives no value, any figure that this repeat has for it isn't a value either.", "Optical spectrum by independent particles, in VASP with r²SCAN, on the structure that r²SCAN relaxed in our DFT code, without local fields or spin–orbit coupling. It takes from our DFT code what the highest bands add to ε₁. The free electrons' damping isn't calculated, but taken as 0.1 eV. VASP smears the transitions by 0.25 eV, against 0.1 in our DFT code, so more of the lowest ones' absorption can show at 0.5 eV.", "The free electrons' plasma energy is 4.25 eV (4.8 across c and 2.8 along c). The plasmon is given for light polarised across c, where the crystal conducts best. That polarisation's ε₁ first rises through zero at 3.47 eV, but with an ε₂ of 7.3 that is too damped to count as a plasmon. The lowest zero that is sharp, or has little loss, is the plasmon at 12.63 eV.", "The transitions between bands give a mean ε₂ of 106 at 0.5 eV, 38 at 1 eV, 13 at 2 eV, 7.1 at 3 eV and 6.8 at 5 eV. For light polarised across c, their ε₂ is already over 1 at 0.3 eV, the lowest energy that is looked at, so no onset is given. A clear window, in which it stays under 1 just above the plasmon, is looked for only where the plasmon lies under 5 eV.", "At 633 nm (1.96 eV) the mean ε is −7.4 + 14i, so that −ε₁/ε₂ is 0.54, and a flat surface reflects 62%, as a mean over polarisations. By axis it reflects 60% across c and 66% along c, a contrast of 6 points.", "It reflects 45% at 450 nm, 57% at 550 nm and 63% at 650 nm. In daylight that is a lightness L* of 80, with a* = −1 (red is positive and green negative) and b* = 12 (yellow is positive and blue negative), for a chroma of 12.", "An opaque piece absorbs 35% of sunlight (AM1.5G), and a free film 10 nm thick, with its ε averaged over directions, would pass 35% of daylight.", "A sphere of it in water, far smaller than the wavelength, has a cross-section for absorption, in μm² for each μm³, of 27 from 400 to 700 nm and 5.0 from 700 to 1350 nm, as means over photon energy. It has no strong, clear peak between 0.5 and 5 eV, but rises to 67 by 5 eV. The sphere's plasmon needs ε₁ near −3.5 and a small ε₂.", "From 800 to 2500 nm the transitions between bands give a mean ε₂ of 44. Within that range their ε₂ is 106 at 0.5 eV, 60 at 0.75 eV, 38 at 1 eV, 25 at 1.25 eV and 18 at 1.5 eV.", "From 2.75 eV to 3.46 eV, ε₁ is negative for one polarisation and positive for another, and that is the widest of several such stretches. But to count as hyperbolic it has to be larger in size than ε₂ in both, and no such range is 0.05 eV wide. Within that stretch it comes nearest at 3.00 eV, where ε is −1.7 + 7.0i across c and 1.8 + 7.4i along c.", "These values are from the mean of the spectra on several k-meshes, whose plasma energies are 4.2, 4.2 and 4.3 eV."]}], "notes_on_the_results": {"notes": ["The free electrons' plasma energy is 4.35 eV (4.9 across c and 2.9 along c). The plasmon is given for light polarised across c, where the crystal conducts best. That polarisation's ε₁ first rises through zero at 3.60 eV, but with an ε₂ of 7.2 that is too damped to count as a plasmon. The lowest zero that is sharp, or has little loss, is the plasmon at 12.57 eV.", "Up to 8 eV, the mean ε₂ of the transitions between bands has a local peak of 8.5 at 4.5 eV. For light polarised across c, the ε₂ of the transitions between bands is already over 1 at 0.3 eV, the lowest energy that is looked at, so no onset is given. A clear window, in which it stays under 1 just above the plasmon, is looked for only where the plasmon lies under 5 eV.", "At 633 nm, depending on the polarisation, it reflects 58% across c and 68% along c, a contrast of 9 points by the unrounded values.", "The absorption of a small sphere of it in water has no strong, clear peak between 0.5 and 5 eV, but rises to 67 μm² per μm³ by 5 eV. The sphere's plasmon needs ε₁ near −3.5 and a small ε₂.", "From 2.80 eV to 3.60 eV, ε₁ is negative for one polarisation and positive for another, and that is the widest of several such stretches. But to count as hyperbolic it has to be larger in size than ε₂ in both, and no such range is 0.05 eV wide. Within that stretch it comes nearest at 2.93 eV, where ε is −1.9 + 6.6i across c and 1.7 + 6.2i along c."]}, "run_times": {"this_property": ["Our DFT code, r²SCAN single point with independent-particle optics (10 atoms, 294 k-points, 147-point k-mesh for the optics, 179 bands, k·p interpolation between the k-points): 2.0 min on 4 vCPUs (AMD EPYC)."]}}